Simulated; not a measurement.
{"formula": "Co2B2O5", "space_group": "P-1", "property": "orbital make-up of the electronic states", "method": {"name": "r²SCAN+U (U = 2.3 eV on Co), with Löwdin's projections of the states", "program": "our DFT code", "known_error": "In our tests on eleven compounds of Cr to Ni, VASP's U, which acts on other orbitals than our DFT code's, gave the d states 1 to 9 points more of the valence edge, in one made the lowest empty state another band's, and moved the d states' centre up by up to 0.4 eV and the anion's p down by up to 0.6 in the five where those were compared, while another choice of orbitals often changes a share by 10 to 60% of itself."}, "notes": ["Our DFT code projects the states on free atoms' orbitals, made orthogonal by Löwdin's method, and our own script averages over energy, so counts and shares are approximate.", "A shell's centre is the mean energy of the middle 80% of its filled states, over all its element's atoms, and its marks are the means around their 10% and 90% points. Its count includes its share of the bonds, so a formally empty shell has one too.", "What a shell has below the lowest energy that is counted, as in the 2s bands of N, O and F, is left out, so its count can be short.", "Energies are from the valence-band top, and states are counted down to −12 eV. A shell may have gaps between its marks, so its centre is a mean and needn't be a level. Weight in a distant band can pull a mark far out, and the centre too.", "The U lowers the filled states of the shell that it acts on and raises the empty ones, so these figures depend on its size.", "The shares of the highest filled and the lowest empty state are means over any states that are degenerate with them. Those within 0.3 eV can differ, since a flatter band nearby can outweigh that state.", "The rest of the states lies in shells that aren't named, such as most elements' outer s, or in no orbital, as between the atoms. Most metals' empty p shells aren't projected on, so their neighbours' counts and shares take in part of that weight.", "The remaining notes are on the crystal's structure and ground state.", "In our tests on oxides, the gap in r²SCAN with a U missed measured ones by 0.5 eV on average, and was about as often too wide as too narrow.", "r²SCAN+U can choose the wrong magnetic order, or give one to a crystal that really has none."], "caution": "The crystal's structure or ground state is in some doubt; see the notes after the results.", "values": {"filled_shells": {"Co 3d": {"electrons_per_atom": 7.2, "centre_eV": -2.51, "lower_mark_eV": -5.4, "upper_mark_eV": -0.4}, "B 2p": {"electrons_per_atom": 1.1, "centre_eV": -5.81, "lower_mark_eV": -8.4, "upper_mark_eV": -2.7}, "O 2p": {"electrons_per_atom": 5.1, "centre_eV": -4.08, "lower_mark_eV": -7.5, "upper_mark_eV": -1.1}}, "shares_within_0.3_eV_of_the_valence_band_top_percent": {"Co 3d": 69, "O 2p": 29, "B 2p": 1, "the rest": 1}, "shares_within_0.3_eV_of_the_conduction_band_bottom_percent": {"Co 3d": 95, "O 2p": 3, "B 2p": 1, "the rest": 2}, "shares_of_the_highest_filled_state_percent": {"Co 3d": 58, "O 2p": 40, "B 2p": 1, "the rest": 1}, "shares_of_the_lowest_empty_state_percent": {"Co 3d": 95, "O 2p": 3, "the rest": 2}}, "structure": {"cell": {"a": 3.174, "b": 6.168, "c": 9.254, "alpha": 104.41, "beta": 90.57, "gamma": 92.02}, "sites": [["Co", "2i", 0.2286, 0.2174, 0.3594], ["Co", "2i", 0.2631, 0.6279, 0.8996], ["B", "2i", 0.1653, 0.1176, 0.8296], ["B", "2i", 0.1995, 0.6823, 0.354], ["O", "2i", 0.0617, 0.8618, 0.2992], ["O", "2i", 0.2419, 0.4782, 0.2558], ["O", "2i", 0.2383, 0.3011, 0.945], ["O", "2i", 0.2709, 0.7209, 0.5018], ["O", "2i", 0.2832, 0.9057, 0.8174]], "relaxed_in": "r²SCAN+U (U = 2.3 eV on Co)", "starting_structure": "a measured one from the Crystallography Open Database"}, "ground_state": {"method": "r²SCAN+U", "program": "our DFT code", "energy_above_hull_meV_per_atom": 24, "magnetic_order": "antiferromagnetic"}, "notes_on_the_results": {"notes": ["The remaining notes are on the crystal's structure and ground state.", "The electrons with a U may settle in several states, and this is the lowest that a search found in this cell."]}, "run_times": {"this_property": ["Our DFT code, r²SCAN+U single point with density of states (36 atoms, 72 k-points, 630-point k-mesh for the density of states, spin-polarised): 5.5 min on 16 vCPUs (Intel Xeon)."]}}